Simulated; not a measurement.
{"stack": "HfO₂/nitrided SiO₂ on Si(001)", "model": "The clean cell has 291 atoms and is 10.9 × 10.9 Å in the plane. It repeats 16 Å of Si, 6 Å of amorphous SiO₂, 11 Å of amorphous HfO₂ and 6 Å of amorphous SiO₂, with no vacuum. The cell is a periodic stack of 16 Å of Si(001), at its own r²SCAN lattice in the plane, and 11 Å of amorphous HfO₂, of about 9.5 g/cm³, with 6 Å of amorphous SiO₂ between them on each side. Each SiO₂ layer was melted with four N atoms (3.4×10¹⁴ cm⁻²) among its 14 Si, and all ended within about 2 Å of the HfO₂, bonded to both Si and Hf. The band edges are taken as the pure oxides'. The channel's two faces have 24 Si–O and 4 Si–H bonds, and 2 Si–Si between their own atoms. The film has just enough oxygen to close every shell. The learned potentials NEP89 and PET-MAD melted the film and cooled it over about 160 ps, with restraints that kept the faces' chosen bonds, the layers and a small dipole, and kept it from crystallising. It was chosen from several such quenches for a clean gap and a weak field in the channel, in r²SCAN. r²SCAN made and undid 72 defects in it, to let it settle, and relaxed its atoms and its period. A real interface has many local structures, and this is only one model.", "method": "Plane-wave PAW DFT, with waves that fade out about a cutoff of 510 eV and end at 561, the one k-point (¼, ¼, ¼) and 0.01 eV of Gaussian smearing. The meta-GGA r²SCAN and the screened hybrid HSE06 each relaxed all the atoms, at a fixed lattice. A layer's band edges are calculated apart, in the same functional on a k-mesh, and lined up by the potential at its inner atoms. They are the bulk material's, and lack a thin layer's confinement, though a monolayer's are those of the lone sheet. A crystal's have r²SCAN's shift from spin–orbit coupling, which nothing else has, and a glass's lie in the tails of its bands. The edges of Si are its own crystal's, unstrained, over the whole zone and with r²SCAN's shift from spin–orbit coupling. The edges of amorphous SiO₂ are the mean highest filled and lowest empty levels of 6 bulk cells of about 110 atoms, less any on an atom that lacks a bond. They lie in its bands' tails, lack spin–orbit coupling, and in HSE06 scatter by 0.03 and 0.02 eV. Learned potentials quenched those cells, which were picked from more for a low energy and a wide gap, and DFT relaxed them. The edges of amorphous HfO₂ are the mean highest filled and lowest empty levels of 6 bulk cells of about 110 atoms. They lie in its bands' tails, lack spin–orbit coupling, and in HSE06 scatter by 0.10 and 0.05 eV. Learned potentials quenched those cells, which were picked from more for a low energy and a wide gap, and DFT relaxed them.", "known_errors": "Against 36 measured valence offsets at insulators, HSE06 was 0.73 eV off on average (36% of their size), mostly too low. That missed our marks, but beat predicting no change between like cases. Against 21 measured barriers for electrons, counted from either edge of the channel, HSE06 was 0.62 eV off on average (19% of their size). That missed our marks, but beat predicting no change between like cases. Laboratories differ by over 1 eV on several of these pairs, and many samples have an interlayer that these stacks lack. So small an interface with a glass has a dipole of its own: over the unstrained models of SiO₂ on Si(001), HSE06's barrier for holes runs from 3.4 to 4.1 eV, a range of 18%. G₀W₀'s edges aren't shown to be better than the hybrids'. It has no vertex terms or vibrations, its gap of Si is 1.41 eV, or 26% over the 1.12 measured at room temperature, and a start from r²SCAN made seven crystals' gaps 6 to 15% narrower.", "band_offsets": [{"at": "interface 1, the upper (001) face of Si under SiO₂", "from": "Si", "into": "amorphous SiO₂", "barrier for holes, eV": {"HSE06": 3.77, "HISS": 4.27, "TASK": 3.54, "r²SCAN": 3.19}, "barrier for electrons, eV": {"HSE06": 2.58, "HISS": 2.86, "TASK": 3.95, "r²SCAN": 2.42}}, {"at": "interface 2, the first interface of SiO₂ with HfO₂", "from": "amorphous SiO₂", "into": "amorphous HfO₂", "barrier for holes, eV": {"HSE06": -0.31, "HISS": -0.4, "TASK": -0.32, "r²SCAN": -0.24}, "barrier for electrons, eV": {"HSE06": -1.6, "HISS": -1.78, "TASK": -2.86, "r²SCAN": -1.68}}, {"at": "interface 3, the second interface of SiO₂ with HfO₂", "from": "amorphous SiO₂", "into": "amorphous HfO₂", "barrier for holes, eV": {"HSE06": -0.58, "HISS": -0.72, "TASK": -0.6, "r²SCAN": -0.5}, "barrier for electrons, eV": {"HSE06": -1.34, "HISS": -1.47, "TASK": -2.58, "r²SCAN": -1.42}}, {"at": "interface 4, the lower (001) face of Si under SiO₂", "from": "Si", "into": "amorphous SiO₂", "barrier for holes, eV": {"HSE06": 3.95, "HISS": 4.46, "TASK": 3.73, "r²SCAN": 3.35}, "barrier for electrons, eV": {"HSE06": 2.4, "HISS": 2.67, "TASK": 3.77, "r²SCAN": 2.25}}], "layers": [{"material": "Si", "heights_angstrom": [0.0, 15.7], "bulk_gap_eV": {"HSE06": 1.13, "HISS": 1.41, "TASK": 1.0, "r²SCAN": 0.76}, "the edges' shifts by G₀W₀ from HSE06, in the bulk crystal, eV": {"valence": -0.55, "conduction": -0.27}, "HSE06's slope of an electron's energy along z, eV/nm, by a fit that is drawn towards zero where the sites scatter": 0.07}, {"material": "amorphous SiO₂", "heights_angstrom": [15.7, 21.5], "bulk_gap_eV": {"HSE06": 7.47, "HISS": 8.54, "TASK": 8.5, "r²SCAN": 6.36}, "HSE06's slope of an electron's energy along z, eV/nm, by a fit that is drawn towards zero where the sites scatter": 0.66}, {"material": "amorphous HfO₂", "heights_angstrom": [21.5, 32.1], "bulk_gap_eV": {"HSE06": 5.55, "HISS": 6.36, "TASK": 5.32, "r²SCAN": 4.44}, "HSE06's slope of an electron's energy along z, eV/nm, by a fit that is drawn towards zero where the sites scatter": -0.16}, {"material": "amorphous SiO₂", "heights_angstrom": [32.1, 38.3], "bulk_gap_eV": {"HSE06": 7.47, "HISS": 8.54, "TASK": 8.5, "r²SCAN": 6.36}, "HSE06's slope of an electron's energy along z, eV/nm, by a fit that is drawn towards zero where the sites scatter": -0.38}], "this_cell's_own_gap_at_its_k_point_eV": {"HSE06": 1.56, "HISS": 1.88, "TASK": 1.44, "r²SCAN": 1.15}, "structure_in_HSE06": {"lattice_angstrom": [[10.888, 0.0, 0.0], [0.0, 10.888, 0.0], [0.129, 1.891, 38.386]], "symbols": ["Si", "Si", "Si", "Si", "Si", "Si", "Si", "Si", "Si", "Si", "Si", "Si", "Si", "Si", "Si", "Si", "Si", "Si", "Si", "Si", "Si", "Si", "Si", "Si", "Si", "Si", "Si", "Si", "Si", "Si", "Si", "Si", "Si", "Si", "Si", "Si", "Si", "Si", "Si", "Si", "Si", "Si", "Si", "Si", "Si", "Si", "Si", "Si", "Si", "Si", "Si", "Si", "Si", "Si", "Si", "Si", "Si", "Si", "Si", "Si", "Si", "Si", "Si", "Si", "Si", "Si", "Si", "Si", "Si", "Si", "Si", "Si", "Si", "Si", "Si", "Si", "Si", "Si", "Si", "Si", "Si", "Si", "Si", "Si", "Si", "Si", "Si", "Si", "Si", "Si", "Si", "Si", "Si", "Si", "Si", "Si", "O", "O", "O", "O", "H", "O", "O", "O", "O", "O", "H", "O", "O", "O", "O", "O", "O", "H", "O", "H", "O", "O", "O", "Si", "O", "Si", "Hf", "O", "Si", "Hf", "N", "O", "O", "O", "O", "O", "Hf", "O", "Hf", "Si", "N", "Si", "O", "O", "O", "O", "Si", "Si", "Si", "O", "Si", "O", "Hf", "O", "Hf", "O", "N", "O", "Hf", "O", "Si", "O", "N", "O", "O", "Si", "N", "O", "O", "Hf", "O", "O", "O", "Si", "O", "O", "Hf", "O", "Si", "O", "O", "O", "O", "Si", "N", "O", "O", "Si", "O", "O", "O", "Hf", "Si", "O", "O", "Hf", "O", "O", "O", "O", "O", "Hf", "Hf", "O", "Hf", "O", "O", "O", "Hf", "O", "Hf", "O", "O", "O", "O", "Si", "O", "Hf", "O", "O", "O", "O", "Hf", "O", "Hf", "O", "O", "Hf", "Hf", "O", "O", "Si", "O", "Hf", "O", "O", "Hf", "Si", "O", "Si", "Si", "O", "Hf", "Hf", "O", "Si", "Si", "O", "O", "O", "O", "O", "O", "Hf", "Hf", "O", "O", "N", "O", "O", "O", "Si", "O", "O", "Hf", "Hf", "O", "Si", "O", "O", "Si", "O", "Hf", "O", "Hf", "Hf", "O", "Hf", "Si", "O", "O", "O", "Si", "N", "O", "O", "O", "O", "O", "O", "O", "O", "O", "O", "O"], "positions_angstrom": [[1.68, 2.23, 0.28], [3.86, 4.43, 0.53], [1.22, 7.17, 0.83], [4.72, 10.56, 0.45], [6.53, 1.25, 0.31], [9.97, 4.99, 0.38], [7.03, 7.47, 0.35], [9.16, 9.77, 0.34], [0.07, 3.27, 1.66], [2.82, 0.57, 1.54], [-0.12, 8.75, 1.79], [2.74, 5.87, 1.99], [5.55, 3.14, 1.53], [8.13, 0.42, 1.78], [5.5, 8.69, 1.67], [8.25, 5.96, 1.66], [1.34, 4.51, 3.23], [4.13, 1.89, 3.01], [1.42, 10.11, 2.95], [4.15, 7.36, 3.09], [6.87, 4.54, 2.94], [9.57, 1.87, 2.98], [6.81, 9.95, 3.16], [9.48, 7.34, 3.14], [0.07, 0.55, 4.36], [2.79, 3.18, 4.47], [-0.02, 5.96, 4.47], [2.74, 8.72, 4.38], [5.44, 0.5, 4.4], [8.21, 3.22, 4.36], [5.54, 5.94, 4.37], [8.17, 8.65, 4.53], [1.4, 1.84, 5.81], [4.15, 4.6, 5.74], [1.4, 7.34, 5.75], [4.09, 10.05, 5.79], [6.83, 1.86, 5.72], [9.52, 4.58, 5.79], [6.83, 7.28, 5.84], [9.59, 10.06, 5.74], [0.03, 3.23, 7.14], [2.74, 0.49, 7.17], [0.03, 8.68, 7.11], [2.77, 5.97, 7.08], [5.49, 3.23, 7.1], [8.2, 0.51, 7.08], [5.45, 8.67, 7.14], [8.2, 5.93, 7.18], [1.42, 4.61, 8.46], [4.12, 1.89, 8.49], [1.36, 10.01, 8.49], [4.11, 7.3, 8.49], [6.81, 4.58, 8.49], [9.53, 1.86, 8.47], [6.85, 10.05, 8.47], [9.6, 7.31, 8.5], [0.0, 0.5, 9.82], [2.76, 3.27, 9.85], [0.1, 5.96, 9.87], [2.71, 8.62, 9.82], [5.49, 0.53, 9.84], [8.19, 3.24, 9.82], [5.46, 5.93, 9.85], [8.2, 8.66, 9.82], [1.35, 1.9, 11.14], [4.09, 4.63, 11.27], [1.48, 7.27, 11.31], [4.07, 10.01, 11.09], [6.82, 1.96, 11.21], [9.59, 4.57, 11.17], [6.86, 7.27, 11.17], [9.58, 9.99, 11.19], [0.03, 3.25, 12.57], [2.71, 0.5, 12.4], [0.07, 8.64, 12.58], [2.84, 5.96, 12.8], [5.46, 3.33, 12.65], [8.21, 0.55, 12.43], [5.37, 8.59, 12.41], [8.27, 5.93, 12.54], [1.36, 4.57, 14.08], [3.98, 1.88, 13.79], [1.44, 10.05, 13.85], [4.31, 7.33, 14.17], [6.88, 4.71, 14.02], [9.54, 1.81, 13.87], [6.71, 10.08, 13.53], [9.64, 7.26, 13.97], [0.21, 0.63, 15.19], [2.42, 2.84, 15.27], [-0.29, 5.6, 15.47], [3.03, 9.0, 15.21], [5.19, 0.28, 14.92], [8.37, 3.35, 15.19], [6.48, 6.72, 15.31], [7.83, 8.49, 14.69], [1.28, 1.74, 15.76], [-1.38, 4.41, 15.58], [4.15, 10.12, 15.61], [-0.53, -0.17, 16.41], [3.11, 3.33, 16.49], [-0.09, 5.87, 17.08], [2.28, 8.59, 16.6], [5.96, 1.03, 16.11], [7.83, 2.75, 16.61], [7.24, 6.74, 16.86], [7.99, 9.14, 16.0], [2.92, 5.26, 38.3], [0.37, 8.01, 38.41], [8.26, 10.47, 38.29], [1.21, 3.72, 37.18], [4.48, 7.24, 37.68], [2.36, 10.14, 38.44], [4.61, 12.1, 37.42], [7.39, 3.09, 37.17], [9.59, 6.37, 37.47], [6.59, 8.73, 37.32], [9.54, 12.38, 37.27], [9.29, 5.57, 33.69], [6.99, 12.4, 17.22], [1.06, 3.33, 22.63], [13.71, 7.8, 17.92], [7.74, 3.54, 21.44], [5.14, 7.69, 35.24], [17.91, 5.93, 20.05], [3.42, 4.37, 30.8], [5.55, 11.95, 32.06], [9.7, 9.6, 23.75], [1.44, 9.07, 26.75], [17.27, 16.77, 24.76], [1.99, 2.87, 30.61], [4.21, 3.95, 18.85], [-17.38, 7.17, 28.64], [8.39, 23.69, 20.31], [1.81, 7.28, 21.18], [3.98, 6.8, 34.51], [2.68, -12.34, 21.85], [5.64, 3.3, 19.29], [16.95, 12.9, 18.43], [1.5, 22.39, 26.01], [14.55, 2.82, 35.21], [9.33, -8.38, 22.73], [1.83, 8.64, 34.79], [0.0, -5.54, 33.39], [18.84, -3.15, 17.98], [11.72, 11.61, 30.94], [4.07, 13.66, 21.73], [7.71, 2.59, 26.43], [12.82, 11.52, 21.58], [11.44, 18.55, 29.35], [13.04, 15.84, 23.41], [16.22, 3.6, 26.61], [-2.72, 10.98, 32.66], [14.48, 21.16, 25.03], [3.22, -7.11, 26.84], [1.6, 9.26, 36.25], [4.13, 3.88, 34.08], [18.0, 11.57, 24.76], [-0.8, 1.76, 32.56], [-10.55, 19.57, 34.16], [9.22, 8.76, 17.79], [5.41, 8.23, 19.06], [5.72, -1.51, 32.38], [7.98, 11.17, 17.54], [2.59, 12.05, 33.49], [-8.94, 7.23, 26.0], [1.4, 25.02, 27.59], [13.42, 11.66, 36.26], [-0.57, 10.01, 29.27], [-4.86, 13.55, 32.15], [11.15, -4.49, 19.72], [-1.77, -3.0, 32.55], [16.82, 14.8, 28.81], [15.34, 7.82, 17.82], [6.7, -0.23, 31.85], [7.92, 3.6, 29.34], [-7.89, 9.8, 31.18], [2.95, 9.5, 34.03], [3.61, 4.91, 25.13], [8.48, 17.27, 32.52], [7.59, 16.6, 21.65], [7.71, -8.12, 32.31], [5.48, -2.73, 23.04], [8.58, 1.6, 33.29], [16.4, 14.46, 30.89], [18.98, 40.89, 28.0], [8.29, 1.89, 34.87], [11.78, 5.73, 28.86], [-0.29, 3.03, 21.87], [9.41, -0.3, 21.42], [-3.52, 21.37, 30.28], [14.89, 10.46, 32.65], [-0.82, 0.14, 18.98], [20.41, 1.7, 29.97], [13.17, 6.29, 17.81], [9.91, 14.55, 25.19], [11.54, 16.78, 22.29], [3.07, 10.4, 27.2], [6.57, -1.33, 28.54], [-3.88, 14.3, 23.39], [3.65, 19.42, 23.66], [15.83, 23.89, 24.63], [1.08, 5.65, 24.97], [-0.18, 4.07, 29.54], [20.19, 25.45, 30.92], [11.92, 13.4, 34.88], [-5.11, 1.42, 26.47], [8.27, 6.73, 19.26], [1.41, 15.06, 18.76], [0.55, 6.68, 32.63], [3.66, 12.5, 26.7], [2.8, -6.66, 19.63], [6.8, -2.13, 18.45], [12.41, 20.48, 29.93], [6.22, 12.85, 28.42], [10.77, 8.26, 21.59], [-8.1, 16.43, 20.54], [1.46, 19.26, 24.31], [19.25, 24.08, 24.54], [14.63, 7.64, 25.49], [-11.69, 19.37, 27.99], [-3.98, 17.38, 32.65], [15.99, 21.53, 27.55], [20.83, 16.54, 25.34], [19.2, 10.1, 25.35], [16.74, -5.12, 27.93], [3.59, 1.41, 22.48], [-0.17, 8.13, 32.73], [7.5, -2.59, 25.06], [-1.17, 10.92, 31.2], [-5.31, -2.7, 27.34], [9.78, 4.23, 21.1], [6.91, 17.75, 26.54], [11.33, 14.67, 35.79], [0.16, -1.62, 31.64], [3.22, 20.47, 20.21], [9.39, 10.39, 17.65], [4.64, 27.83, 30.35], [18.01, 7.15, 23.25], [12.07, 2.27, 32.4], [11.6, 15.93, 34.82], [13.62, 10.19, 36.89], [8.67, 2.52, 36.34], [16.61, 6.89, 19.93], [13.51, 5.93, 27.63], [25.85, 14.87, 22.8], [13.98, 8.79, 28.64], [-13.29, 5.76, 26.62], [1.92, 0.34, 28.67], [9.75, -4.55, 21.5], [0.33, 2.29, 25.97], [24.5, 11.08, 19.84], [18.59, 0.01, 27.28], [17.77, -6.55, 19.59], [2.05, 3.01, 25.06], [5.62, 19.19, 29.84], [9.74, 14.58, 36.01], [-1.31, 11.76, 20.32], [-6.07, -1.47, 19.96], [9.22, 6.34, 23.65], [-7.82, 12.16, 24.59], [16.24, 4.13, 24.54], [9.82, 11.83, 25.08], [2.49, 12.63, 35.02], [-7.0, 14.71, 28.84], [-6.87, 6.97, 32.91], [0.87, 5.7, 18.38], [23.15, 33.08, 23.51], [5.49, 7.46, 31.73], [16.35, 2.69, 20.9], [-2.59, 1.83, 28.26], [11.46, 9.99, 24.95], [19.71, 27.35, 31.16], [11.62, 1.97, 29.2], [16.03, 8.34, 36.72], [16.44, 3.43, 33.5], [0.08, 12.57, 20.9], [23.84, 5.67, 30.35], [9.59, 20.09, 22.18], [13.28, 8.35, 19.43], [-8.4, 7.17, 35.01], [13.97, 3.86, 32.81], [4.25, 27.03, 34.87], [-2.55, -2.67, 21.97], [21.12, 23.59, 27.63], [24.61, 13.8, 20.67], [11.05, -6.77, 32.36], [10.87, 6.69, 27.04], [4.25, 9.69, 36.67], [9.95, 20.36, 26.29], [-7.91, 6.75, 22.85]]}, "run_times": ["r²SCAN relaxation (291 atoms): 240 s on 16 vCPUs (AMD EPYC).", "r²SCAN single point with a search for lower states in the DFT code (291 atoms): 420 s on 32 vCPUs (AMD EPYC).", "HSE06 relaxation (291 atoms): 523 s on 32 vCPUs (AMD EPYC).", "HSE06 single point with a search for lower states in the DFT code (291 atoms): 76 s on one H200.", "HISS single point with a search for lower states in the DFT code (291 atoms): 112 s on one H200.", "TASK single point with a search for lower states in the DFT code (291 atoms): 622 s on 32 vCPUs (AMD EPYC)."]}